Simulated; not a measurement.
{"formula": "Fe2TiO4", "space_group": "C2/c", "property": "effective masses", "method": {"name": "r²SCAN+U without spin–orbit coupling or phonons, as the bare bands' conductivity masses, averaged over each edge's carriers at 300 K", "program": "The DFT code and BoltzTraP2 26.3.1"}, "notes": ["A carrier's mass is the harmonic mean over directions.", "The distance to the next band is the least at one k-point, among the states within 0.1 eV of the edge.", "A density-of-states mass is that of one band with both spins which would hold as many carriers.", "The moments are held in their order, which a real crystal may have lost at 300 K. Another order, even of nearly the same energy, can halve or double a heavy mass.", "These masses can depend strongly on the U, and with the same U two codes differed by a quarter in one of our tests. Real carriers in such a crystal may hop as small polarons, which are left out.", "Coordinates of k are in the reciprocal axes of the conventional cell.", "The remaining notes are on the crystal's structure and ground state.", "In our tests on oxides, the gap in r²SCAN with a U missed measured ones by 0.5 eV on average, and was about as often too wide as too narrow.", "r²SCAN+U can choose the wrong magnetic order, or give one to a crystal that really has none."], "caution": "Some of these results are doubtful; see the notes after them.", "values": {"electron_mass_mₑ": 1.6, "electron_masses_by_direction_mₑ": {"at 5° from the normal to the bc plane": 1.0, "at 5° from c": 1.4, "along b": 4.8}, "electron_density_of_states_mass_mₑ": 1.1, "effective_density_of_conduction_states_at_300_K_per_cm3": 2.8e+19, "conduction_bottom_at": "Γ", "distance_to_the_next_conduction_band_of_its_spin_eV": 0.39, "distance_to_the_conduction_bottom_of_the_other_spin_eV": 0.1, "hole_mass_mₑ": 4.9, "hole_masses_by_direction_mₑ": {"at 14° from c": 2.5, "along b": 6.5, "at 14° from the normal to the bc plane": 19}, "hole_density_of_states_mass_mₑ": 3.8, "effective_density_of_valence_states_at_300_K_per_cm3": 1.9e+20, "valence_top_at": "zone-boundary point k = (0, 1, 0)", "distance_to_the_next_valence_band_of_its_spin_eV": 0.23, "distance_to_the_valence_top_of_the_other_spin_eV": 0.06}, "structure": {"cell": {"a": 8.281, "b": 8.905, "c": 5.901, "beta": 133.9}, "sites": [["Fe", "4a", 0, 0, 0], ["Fe", "4e", 0, 0.3873, 0.25], ["Ti", "4c", 0.25, 0.25, 0], ["O", "8f", 0.0048, 0.2482, 0.53], ["O", "8f", 0.2435, 0.0313, 1.0011]], "relaxed_in": "r²SCAN+U (U = 2.5 eV on Fe and 1.4 eV on Ti)", "starting_structure": "a calculated one from the Materials Project"}, "ground_state": {"method": "r²SCAN+U", "program": "dft", "energy_above_hull_meV_per_atom": 20, "magnetic_order": "ferrimagnetic"}, "notes_on_the_results": {"notes": ["The remaining notes are on the crystal's structure and ground state.", "Another structure of this formula, one built by analogy with a form of Mn₂TiO₄, in space group P4_3, lies 15 meV per atom below the crystal.", "Another structure of this formula, in space group C2/m, lies 9 meV per atom below the crystal.", "One structure of this formula that might lie lower, Fe₂TiO₄ (from the Materials Project, space group Cm, with 56 atoms in its primitive cell), went uncalculated, so the energy above the hull may be too low.", "The lowest calculated mixture of competing phases rests on the fitted energy of Fe, with which that metal's compounds are usually off by 0.1 eV for each of its atoms, and seldom by over 0.3. Alloys and other metal-rich compounds of Fe are left out in r²SCAN+U, and one of them might lower the mixture."], "on_the_method": {"known_error": "We have no test on magnets or on bands as narrow as its holes', whose masses depend strongly on the functional and the U, and whose real carriers often hop as small polarons."}}, "run_times": {"this_property": ["r²SCAN+U single point with band energies, 5 runs (14 atoms, 252 k-points, spin-polarised): from 11 s (bands at 100 k-points) to 37 s (bands at 320 k-points) on 16 vCPUs (AMD EPYC), summing to 2.3 min.", "BoltzTraP2, band interpolation and Boltzmann transport (14 atoms, 7 bands, 602 irreducible k-points): 13 s on 4 vCPUs (AMD EPYC).", "Together these used 37 vCPU-minutes."]}}